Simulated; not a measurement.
{"formula": "CuGa2", "space_group": "P4/mmm", "property": "relaxed structure and formation energy", "method": {"name": "r²SCAN", "program": "dft", "known_error": "On alloys and other crystals with few anions or none in our tests, it missed measured formation enthalpies by 0.05 eV per atom and volumes by 1.5% on average."}, "notes": ["A learned potential took the relaxation's first steps, and DFT finished it. No distortion of lower symmetry was looked for, except any that an order of spins or orbitals brings, so the crystal may be unstable against one.", "The hull is built from a list of measured and predicted phases of these elements, in the same method. Most of those were relaxed by a learned potential and then loosely by DFT, which in a few left the potential's cell as it was.", "In our tests the cohesive energies of 22 transition metals missed by 0.4 eV per atom on average, and a compound carries its elements' errors in proportion.", "The states at the Fermi level are averaged over about 0.1 eV.", "The formation energy is relative to fcc Cu and α-Ga.", "A real form can lie above another if it is made at high pressure or temperature. DFT can also misrank two forms, as r²SCAN puts rutile above anatase, and hcp Co above bcc."], "values": {"formation_energy_eV_per_atom": -0.079, "energy_above_hull_meV_per_atom": 20, "cohesive_energy_eV_per_atom": 3.27, "band_gap_eV": 0.0, "states_at_fermi_level_per_eV_per_atom": 0.23, "unenhanced_sommerfeld_coefficient_mJ_per_K2_per_mol_of_atoms": 0.55, "density_g_per_cm3": 7.4, "volume_Å3_per_atom": 15.18, "magnetic_order": "none", "dimensions_of_bonding": 3, "is_polar": false, "nearest_neighbours_Å": {"Ga–Ga": 2.49, "Cu–Ga": 2.57}, "neighbours": {"Cu": "8 Ga at 2.57 Å and 4 Cu at 2.81 Å [cuboctahedron]", "Ga": "5 Ga (1 at 2.49 and 4 at 2.81 Å) and 4 Cu at 2.57 Å"}, "lowest_mixture_of_other_formulas": [{"formula": "CuGa", "space_group": "C2/m", "share_of_atoms": 0.667, "formation_energy_eV_per_atom": -0.116, "structure_is_from": "our own calculations"}, {"formula": "Ga", "share_of_atoms": 0.333}], "energy_above_that_mixture_meV_per_atom": -1}, "measured": ["Measured at an unlisted temperature: a = 2.830 Å and c = 5.839 Å (Zeitschrift für Metallkunde 63, 52, 1972; COD 1524302). The relaxed volume is 2.6% smaller. In the measured cell, the relaxed fractional coordinates put every atom within 0.07 Å of its measured place.", "Measured: volume 15.59 Å³/atom (diffraction)."], "structure": {"cell": {"a": 2.815, "c": 5.749}, "sites": [["Cu", "1a", 0, 0, 0], ["Ga", "2h", 0.5, 0.5, 0.2833]], "relaxed_in": "r²SCAN", "before_relaxation": {"source": "a measured one from the Crystallography Open Database", "space_group": "P4/mmm", "cell": {"a": 2.83, "c": 5.839}, "sites": [["Cu", "1a", 0, 0, 0], ["Ga", "2h", 0.5, 0.5, 0.295]]}}, "notes_on_the_results": {"notes": ["The crystal lies 20 meV per atom above another structure of this formula, one built by analogy with a form of CuAl₂, in space group Fm-3m. That structure has a formation energy of −0.099 eV per atom and 15.9 Å³ per atom, and is listed with 3 atoms in its primitive cell. On its own mesh of k-points, that structure's gap is zero in r²SCAN.", "The relaxed crystal is itself among the listed phases, one from the Materials Project, and the Materials Project or the COD lists a sample in its space group.", "No lower state came from starting with parallel spins."]}, "run_times": {"relaxation_and_ground_state": ["r²SCAN single point, 4 runs (3 atoms): from 1 s (648 k-points, light settings) to 6 s (648 k-points, spin-polarised, light settings) on 4 vCPUs (AMD EPYC), summing to 17 s.", "r²SCAN relaxation (3 atoms, 784 k-points, 4 steps): 14 s on 4 vCPUs (AMD EPYC).", "r²SCAN relaxation (3 atoms, 4,624 k-points, 7 steps): 14 s on 16 vCPUs (AMD EPYC).", "r²SCAN single point with band energies (3 atoms, 968 k-points, bands at 413 k-points): 8 s on 4 vCPUs (AMD EPYC).", "Together these used 6.3 vCPU-minutes."]}}